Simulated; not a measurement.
{"formula": "C11H16Cl3N5Pd", "space_group": "P-1", "property": "point defect", "of": {"defect": "Br on Cl's site", "site": ["Cl", "2i", 0.2847, 0.1676, 0.5342]}, "method": {"name": "HSE06 supercell at one k-point, with the atoms held where r²SCAN+rVV10 left them after a search in PBEsol, and corrected for its size", "program": "VASP 6.6.1, with our DFT code for the band gap and the permittivities, and pydefect 0.10.1 for the correction"}, "notes": ["Charges from +2 to −2 were calculated, in a supercell of 144 atoms whose images lie 11.0 Å apart. There, at one mean-value k-point, away from Γ, VASP relaxed 17 defect structures with PBEsol, and then, with r²SCAN+rVV10, the best at each charge that the defect held. A relaxation stops, often at its first step in the second functional, once it is predicted to gain under 4 meV more in the first or 8 meV in the second, and that gain is counted. One that runs out of steps may have up to 50 meV left. The size correction (after Kumagai and Oba) uses a static permittivity of 3.1 to 4.5 by axis. Of three sites it is on the one that is lowest at a charge of 0, by 0.06 and 0.17 eV in PBEsol. Its other charges were started only there, and on another site its levels may differ.", "VASP then ran HSE06 on one of the defect's structures and on the perfect cell, with the atoms held. Those are the states that were stable in r²SCAN or might become so, and the hybrid hasn't tested any other charge. The valence-band top is the perfect cell's highest level, moved by r²SCAN's step from its k-point to the true top, and the gap of 3.9 eV is HSE06's by our DFT code.", "An electron that might trap itself beside it wasn't sought. Only the nearest neighbours are listed, so longer bonds may be left out.", "In such a compound of Pd, HSE06's gap may be too wide as well as too narrow, and the levels' depths err with it.", "The remaining notes are on the crystal's structure and ground state.", "In a crystal of molecules, the gap in r²SCAN+rVV10 was typically 35 to 45% narrower than by G₀W₀ in our tests."], "caution": "Some of these results are doubtful; see the notes after them.", "structure": {"cell": {"a": 8.2, "b": 8.446, "c": 11.504, "alpha": 79.25, "beta": 67.91, "gamma": 82.27}, "sites": [["Pd", "2i", 0.1022, 0.3167, 0.4334], ["C", "2i", 0.0083, 0.2031, 0.9653], ["C", "2i", 0.0507, 0.2225, 0.0675], ["C", "2i", 0.0933, 0.2885, 0.8464], ["C", "2i", 0.1764, 0.3273, 0.0528], ["C", "2i", 0.2137, 0.5765, 0.6358], ["C", "2i", 0.2132, 0.4005, 0.8312], ["C", "2i", 0.2547, 0.4183, 0.9352], ["C", "2i", 0.2668, 0.7812, 0.444], ["C", "2i", 0.3538, 0.8976, 0.1489], ["C", "2i", 0.378, 0.9776, 0.2492], ["C", "2i", 0.461, 0.9243, 0.8058], ["N", "2i", 0.0506, 0.5617, 0.6541], ["N", "2i", 0.1038, 0.803, 0.4496], ["N", "2i", 0.2973, 0.4944, 0.7135], ["N", "2i", 0.3174, 0.6767, 0.5346], ["N", "2i", 0.4004, 0.8562, 0.3515], ["H", "2i", -0.0138, 0.4863, 0.733], ["H", "2i", 0.088, 0.8803, 0.0228], ["H", "2i", 0.0835, 0.8863, 0.3799], ["H", "2i", 0.0711, 0.2626, 0.765], ["H", "2i", 0.2119, 0.3395, 0.1323], ["H", "2i", 0.2454, 0.8181, 0.1894], ["H", "2i", 0.2618, 0.0589, 0.2904], ["H", "2i", 0.3496, 0.5035, 0.9235], ["H", "2i", 0.3284, 0.9898, 0.0765], ["H", "2i", 0.3421, 1.0026, 0.8446], ["H", "2i", 0.4186, 0.5292, 0.7009], ["H", "2i", 0.4427, 0.6861, 0.5293], ["H", "2i", 0.4471, 0.8668, 0.733], ["H", "2i", 0.4737, 0.8241, 0.1039], ["H", "2i", 0.4732, 0.8301, 0.8817], ["H", "2i", 0.4835, 0.151, 0.6345], ["Cl", "2i", 0.0538, 0.889, 0.7851], ["Cl", "2i", 0.2847, 0.1676, 0.5342], ["Cl", "2i", 0.3294, 0.4635, 0.284]], "relaxed_in": "r²SCAN+rVV10", "starting_structure": "a measured one from the Crystallography Open Database"}, "values": {"host_band_gap_eV": 3.86, "stable_charges": [0], "transition_levels": []}, "ground_state": {"method": "r²SCAN+rVV10", "program": "our DFT code", "energy_above_hull_meV_per_atom": 199, "magnetic_order": "none"}, "notes_on_the_results": {"notes": ["The defect is neutral at every Fermi level, with no level found in the gap. No positive state was found to be stable in the gap. No negative state was found to be stable in the gap.", "Counting from the valence-band top, the study from r²SCAN+rVV10's energies, in the same gap, has no level in the gap.", "At a charge of 0, it has 3 H at 2.36 to 2.87 Å and 1 Pd at 2.44 Å, where Cl had 3 H at 2.30 to 2.77 Å and 1 Pd at 2.33 Å.", "At a charge of 0, HSE06 leaves a force of 0.7 eV/Å, net of any in the perfect cell, on an atom, so that state might gain up to some tenths of an eV by relaxing.", "The remaining notes are on the crystal's structure and ground state.", "Its volume ends 7% smaller than in the measured structure from which it began. The calculation leaves out thermal and zero-point expansion."], "on_the_method": {"known_error": "This sort of defect wasn't checked systematically, but donors' levels deeper than 0.1 eV were 0.3 eV from measured ones on average, and anion vacancies' 0.5 eV."}}, "run_times": {"this_property": ["Our DFT code, r²SCAN single point, 2 runs (72 atoms): 17 s (18 k-points) and 48 s (72 k-points) on 16 vCPUs (Intel Xeon).", "Our DFT code, r²SCAN single point with band energies, 4 runs (72 atoms): from 16 s (36 k-points, bands at 4 k-points) to 73 s (18 k-points, bands at 60 k-points) on 16 vCPUs, summing to 3.2 min.", "Our DFT code, HSE06 single point with band energies (72 atoms, 12 k-points, bands at 3 k-points): 5.2 min on 32 vCPUs (Intel Xeon).", "Our DFT code, r²SCAN DFPT Γ-point phonons, permittivity and Born charges with their ground state (72 atoms, 24 k-points, further k-points of its own for the field's response): 7.3 min on 16 vCPUs (Intel Xeon).", "pydefect, finite-size charge corrections, 12 runs: 2 to 4 s each on 4 vCPUs (Intel Xeon), summing to 27 s.", "Its runs, timed or not, include those on the perfect crystal, and the semilocal search for the defect's structures."]}}